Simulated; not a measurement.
{"formula": "CuZn4Ga", "space_group": "I4/mcm", "property": "plasma frequency and Fermi velocity", "method": {"name": "r²SCAN", "program": "The DFT code and BoltzTraP2 26.3.1", "known_error": "In our tests on 28 metals, its plasma frequencies missed the measured ones by 13% in the median and were mostly too high, most of all in the magnets Fe and FeSn, at 1.7 and 2.6 times the measured."}, "notes": ["BoltzTraP2 interpolated the bands from 9955 irreducible k-points. The sums over the Fermi surface are at 300 K, without spin–orbit coupling. The plasma frequency is Drude's, unscreened. All electrons are taken to have one mean free path λ, which isn't calculated. Correlations that make electrons heavier are left out."], "values": {"plasma_frequency_eV": 6.52, "rms_fermi_velocity_1e5_m_per_s": 9.58, "resistivity_times_mean_free_path_1e-16_ohm_m2": 11.9, "lowest_plasma_frequency_eV": 6.26, "highest_plasma_frequency_eV": 6.65, "resistivity_times_mean_free_path_along_best_axis_1e-16_ohm_m2": 11.4, "resistivity_times_mean_free_path_along_worst_axis_1e-16_ohm_m2": 12.8}, "structure": {"cell": {"a": 6.203, "c": 9.354}, "sites": [["Cu", "4a", 0, 0, 0.25], ["Zn", "16l", 0.1481, 0.6481, 0.1408], ["Ga", "4c", 0, 0, 0]], "relaxed_in": "r²SCAN", "starting_structure": "a calculated one from the Alexandria database"}, "ground_state": {"method": "r²SCAN", "program": "dft", "energy_above_hull_meV_per_atom": 60, "magnetic_order": "none"}, "notes_on_the_results": {"notes": ["The plasma frequency is 6.65 eV in the ab plane and 6.26 along c, with a root mean square of 6.52. On their own k-mesh, these sums have 0.27 states per eV and atom at the Fermi level.", "The resistivity times λ is 11.4 × 10⁻¹⁶ Ω m² in the ab plane and 12.8 along c, with a harmonic mean of 11.9.", "The remaining notes are on the crystal's structure and ground state.", "The crystal's relaxation began in space group Fmmm with 12 atoms in the primitive cell, and ended within 0.03 Å of the higher symmetry of space group I4/mcm."]}, "run_times": {"this_property": ["r²SCAN single point with band energies, 18 runs (12 atoms, 245 k-points): from 10 s (bands at 86 k-points) to 50 s (bands at 1,659 k-points) on 16 vCPUs, summing to 9.3 min.", "BoltzTraP2, band interpolation and Boltzmann transport, 4 runs (12 atoms): from 14 s (7 bands, 86 irreducible k-points) to 25 s (7 bands, 1,331 irreducible k-points) on 4 vCPUs (Intel Xeon), summing to 68 s.", "BoltzTraP2, band interpolation and Boltzmann transport, 2 runs (12 atoms, 7 bands): 55 s (3,509 irreducible k-points) and 6.4 min (9,955 irreducible k-points) on 32 vCPUs (AMD EPYC).", "Together these used 6.4 vCPU-hours."]}}